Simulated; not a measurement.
{"formula": "FeGeOSe", "space_group": "Pca2_1", "property": "Bader charges", "method": {"name": "r²SCAN+rVV10, with Bader's analysis of the density", "program": "our DFT code", "known_error": "In our tests on over 100 crystals, our DFT code's and VASP's mean charges of an element differed by 0.01 e in the median, and by about 0.3 e at most, in perchlorates, where our DFT code's match a calculation with all the electrons."}, "notes": ["A Bader charge is not an oxidation state: in a salt it's usually smaller, and in an alloy it also counts how the atoms share the space.", "Our own script averages the atoms' charges, and gives any maximum of the density on a bond between two like atoms of a non-metal or metalloid to those atoms.", "The remaining notes are on the crystal's structure and ground state.", "Without a U, the gap in r²SCAN+rVV10 of a compound with moments on an open d shell can be several times too narrow.", "r²SCAN+rVV10 can choose the wrong magnetic order, or give one to a crystal that really has none."], "caution": "The crystal's structure or ground state is in some doubt; see the notes after the results.", "structure": {"cell": {"a": 5.726, "b": 8.923, "c": 5.711}, "sites": [["Fe", "4a", 0.0874, 0.049, 0], ["Ge", "4a", -0.0034, 0.6829, 0.1286], ["O", "4a", 0.0878, 0.0997, 0.6708], ["Se", "4a", 0.0656, 0.7166, 0.6871]], "relaxed_in": "r²SCAN+rVV10", "starting_structure": "a calculated one from the Open Quantum Materials Database"}, "values": {"mean_charges_e": {"Fe": 1.22, "Ge": 0.9, "O": -1.31, "Se": -0.82}, "mean_basin_volumes_Å3": {"Fe": 11.7, "Ge": 20.6, "O": 12.2, "Se": 28.5}}, "ground_state": {"method": "r²SCAN+rVV10", "program": "our DFT code", "energy_above_hull_meV_per_atom": 224, "magnetic_order": "antiferromagnetic"}, "notes_on_the_results": {"notes": ["The remaining notes are on the crystal's structure and ground state.", "The crystal's relaxation moved far from the starting structure."]}, "run_times": {"this_property": ["Our DFT code, r²SCAN+rVV10 single point with Bader charges (32 atoms, 80 k-points, spin-polarised): 1.9 min on 16 vCPUs (AMD EPYC)."]}}